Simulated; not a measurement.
{"formula": "Ba2Sr3CaMg2Si4O16", "space_group": "P3m1", "property": "band gap under pressure", "method": {"name": "r²SCAN, from cells of slightly less and more volume with the shape and atoms relaxed, at 0 K", "program": "dft", "known_error": "In our tests of r²SCAN on nine mostly stiff crystals without moments, the gap's dE/d ln V was on average 1.0 eV from the measured one and its dE/dP 7 meV per GPa, though a soft crystal's error per GPa can be many times that."}, "notes": ["The remaining notes are on the crystal's structure and ground state.", "The gap in r²SCAN is typically 20 to 30% too narrow, by our tests."], "structure": {"cell": {"a": 5.48, "c": 13.924}, "sites": [["Ba", "1a", 0, 0, 0], ["Ba", "1a", 0, 0, 0.4973], ["Sr", "1b", "1/3", "2/3", 0.1703], ["Sr", "1b", "1/3", "2/3", 0.6682], ["Sr", "1c", "2/3", "1/3", 0.8289], ["Ca", "1c", "2/3", "1/3", 0.3314], ["Mg", "1a", 0, 0, 0.2506], ["Mg", "1a", 0, 0, 0.7471], ["Si", "1b", "1/3", "2/3", 0.3853], ["Si", "1b", "1/3", "2/3", 0.8843], ["Si", "1c", "2/3", "1/3", 0.1157], ["Si", "1c", "2/3", "1/3", 0.6093], ["O", "1b", "1/3", "2/3", 0.5], ["O", "1b", "1/3", "2/3", 0.9991], ["O", "1c", "2/3", "1/3", 0.0006], ["O", "1c", "2/3", "1/3", 0.4935], ["O", "3d", 0.175, 0.825, 0.3382], ["O", "3d", 0.1748, 0.8252, 0.8369], ["O", "3d", 0.8248, 0.1752, 0.163], ["O", "3d", 0.8248, 0.1752, 0.6573]], "relaxed_in": "r²SCAN", "starting_structure": "a calculated one from the Materials Project"}, "values": {"gap_slope_with_pressure_meV_per_GPa": 61.3, "gap_slope_with_log_volume_eV": -6.8, "least_direct_gap_slope_with_log_volume_eV": null, "hydrostatic_bulk_modulus_GPa": 111}, "ground_state": {"method": "r²SCAN", "program": "dft", "energy_above_hull_meV_per_atom": 7, "band_gap_eV": 5.74, "magnetic_order": "none"}, "notes_on_the_results": {"notes": ["With 2% less and more volume (steps of 0.02 in ln V), and the shape and atoms relaxed, the pressure changes by +2.32 and −2.12 GPa, which is a bulk modulus of 111 GPa. Each 1% of volume changes a by 0.36% and c by 0.28%.", "The r²SCAN gap changes by +135 meV when squeezed and by −138 meV when stretched, so dE/d ln V is −6.80 eV and dE/dP is 61.3 meV per GPa.", "The least direct gap is given no slope, since the cell folds the bands of a smaller one."]}, "run_times": {"this_property": ["r²SCAN relaxation in a fixed cell, 5 runs (28 atoms, 144 k-points): from 18 s (2 steps) to 29 s (5 steps) on 16 vCPUs (AMD EPYC), summing to 1.9 min.", "r²SCAN single point with band energies, 3 runs (28 atoms, 36 k-points): from 13 s (bands at 19 k-points) to 20 s (bands at 38 k-points) on 16 vCPUs (AMD EPYC), summing to 53 s.", "Together these used 45 vCPU-minutes."]}}